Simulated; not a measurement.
{"formula": "Zr2Co2Al", "space_group": "Cmmm", "property": "plasma frequency and Fermi velocity", "method": {"name": "r²SCAN", "program": "The DFT code and BoltzTraP2 26.3.1", "known_error": "In our tests on 28 metals, its plasma frequencies missed the measured ones by 13% in the median and were mostly too high, most of all in the magnets Fe and FeSn, at 1.7 and 2.6 times the measured."}, "notes": ["BoltzTraP2 interpolated the bands from 537 irreducible k-points. The sums over the Fermi surface are at 300 K, without spin–orbit coupling. The plasma frequency is Drude's, unscreened. All electrons are taken to have one mean free path λ, which isn't calculated. Correlations that make electrons heavier are left out.", "These are the figures of the magnetic order that is given, and can change much with that order.", "The remaining notes are on the crystal's structure and ground state.", "r²SCAN puts the magnetic metals Cr, Fe and Co too low in energy beside many of their compounds, so one that has been made can seem unstable, most of all where that element is among its competing phases.", "r²SCAN can give a metal moments that are too large, or that the real one lacks, and can choose the wrong order."], "caution": "The crystal's structure or ground state is in some doubt; see the notes after the results.", "values": {"plasma_frequency_eV": 3.09, "rms_fermi_velocity_1e5_m_per_s": 3.63, "resistivity_times_mean_free_path_1e-16_ohm_m2": 19.9, "lowest_plasma_frequency_eV": 1.65, "highest_plasma_frequency_eV": 3.65, "resistivity_times_mean_free_path_along_best_axis_1e-16_ohm_m2": 14.1, "resistivity_times_mean_free_path_along_worst_axis_1e-16_ohm_m2": 57.2}, "structure": {"cell": {"a": 4.01, "b": 13.008, "c": 3.183}, "sites": [["Zr", "4i", 0, 0.1422, 0], ["Co", "4j", 0, 0.3143, 0.5], ["Al", "2c", 0.5, 0, 0.5]], "relaxed_in": "r²SCAN", "starting_structure": "a guess, made by putting other elements into a structure that a learned potential had relaxed, and scaling its cell"}, "ground_state": {"method": "r²SCAN", "program": "dft", "energy_above_hull_meV_per_atom": 124, "magnetic_order": "antiferromagnetic"}, "notes_on_the_results": {"notes": ["The plasma frequency is 3.65 eV along a, 3.55 along c and 1.65 along b, with a root mean square of 3.09. On their own k-mesh, these sums have 0.46 states per eV and atom at the Fermi level.", "The resistivity times λ is 14.1 × 10⁻¹⁶ Ω m² along a, 16.0 along c and 57.2 along b, with a harmonic mean of 19.9.", "The remaining notes are on the crystal's structure and ground state.", "Started from a learned potential's guess instead, DFT relaxes the crystal into another form, with space group Cmmm and 16.61 Å³ per atom, which is 21 meV per atom lower.", "Another structure of this formula, one from OQMD in space group Immm, lies 57 meV per atom below the crystal."]}, "run_times": {"this_property": ["r²SCAN single point with band energies, 5 runs (10 atoms, 540 k-points, spin-polarised): from 10 s (bands at 92 k-points) to 38 s (bands at 231 k-points) on 16 vCPUs, summing to 1.9 min.", "BoltzTraP2, band interpolation and Boltzmann transport, 3 runs (10 atoms): from 6 s (14 bands, 92 irreducible k-points) to 9 s (16 bands, 231 irreducible k-points) on 4 vCPUs (Intel Xeon), summing to 23 s.", "Together these used 31 vCPU-minutes."]}}